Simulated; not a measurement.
{"formula": "AlP", "space_group": "F-43m", "property": "point defect", "of": {"defect": "Tm on Al's site"}, "method": {"name": "r²SCAN supercell at one k-point, searched from several starting structures in PBEsol, corrected for its size, and set against HSE06's band edges, with the 4f electrons of Tm held in the core, as many as Tm³⁺ has", "program": "VASP 6.6.1, with our DFT code for the band edges and the permittivity, and pydefect 0.10.1 for the correction", "known_error": "This sort of defect wasn't checked systematically, but donors' levels deeper than 0.1 eV were 0.4 eV from measured ones on average, and anion vacancies' 0.6 eV; any level at which the 4f shell of Tm gains or loses an electron is missing, and so is any charge that needs one; formation energies were 0.5 eV off for Schottky and Frenkel pairs, nearly all in halides, and a like calculation of neutral oxygen vacancies was 0.8 eV off."}, "notes": ["The 4f electrons of Tm are held in the core, so any band edge, level or trapping that they would bring is left out.", "The remaining notes are on the crystal's structure and ground state.", "The gap in r²SCAN is typically 20 to 30% too narrow, by our tests."], "caution": "Some of these results are doubtful; see the notes after them.", "values": {"host_band_gap_eV": 2.29, "stable_charges": [0], "further_charges_may_be_stable": true, "transition_levels": [], "formation_energy_with_fermi_level_at_valence_band_top_eV": {"0": 2.1, "-1": 4.98}, "formation_energy_with_fermi_level_in_mid_gap_eV": 2.1, "growth_for_these_energies": {"favours_the_defect": "most", "chemical_potentials_from_elements_at_0_K_eV": {"Tm": -3.72, "Al": -1.47}, "in_equilibrium_with": ["solid TmP from the Materials Project"]}}, "structure": {"cell": {"a": 5.479}, "sites": [["Al", "4a", 0, 0, 0], ["P", "4c", 0.25, 0.25, 0.25]], "relaxed_in": "r²SCAN", "starting_structure": "a measured one from the Crystallography Open Database"}, "ground_state": {"method": "r²SCAN", "program": "our DFT code", "energy_above_hull_meV_per_atom": 0, "magnetic_order": "none"}, "notes_on_the_results": {"notes": ["Charges from +2 to −2 were calculated, in a supercell of 54 atoms whose images lie 11.6 Å apart. There, at one mean-value k-point, away from Γ, VASP relaxed 13 defect structures with PBEsol, and then, with r²SCAN, the best at each charge that the defect held. A relaxation stops, often at its first step in the second functional, once it is predicted to gain under 4 meV more in the first or 8 meV in the second, and that gain is counted. One that runs out of steps may have up to 50 meV left. The size correction (after Kumagai and Oba) uses a static permittivity of 9.5.", "Aligned by the mean electrostatic potential, HSE06's valence-band top lies 0.32 eV below r²SCAN's, and its conduction-band bottom 0.04 eV above r²SCAN's, whose gap is 1.93 eV with the supercell's settings. Unless it is said below, a deep level stays put while those edges move, so its depth changes by that edge's shift.", "With r²SCAN, VASP also ran the states that are stable or nearly so in a larger supercell, of 128 atoms whose images lie 15.5 Å apart, but at a charge of +1, a carrier that was held in the first cell didn't stay localised there. So they all keep the first cell's energies, of which that state's is less sure than usual.", "At a charge of 0, it has 4 P at 2.57 to 2.61 Å, where Al had 4 P at 2.37 Å. At a charge of +1 the defect has the localised hole. 32% of its orbital is on one Tm, with 48% in all on three P, up to 5.9 Å away. The Tm's 4 bonds to P, of 2.57 to 2.61 Å, lengthen by 0.04 Å. The Tm moves 0.25 Å relative to those neighbours.", "The following capture's numbers are only for information, and aren't settled, since the energy of one of its two charges isn't. At a charge of +1 the defect can capture an electron from the conduction-band bottom, which frees 2.12 eV. The atoms then move, by 5.0 amu^½ Å in mass-weighted distance, and give 0.37 eV to phonons, so the emission peaks at 1.75 eV. Of that relaxation, 0.05 eV is the correction for the cell's size, mostly for the ions' polarisation beyond it. The motion and its forces are only those within the cell. By the forces that set off that motion, the phonons' mean energy is 31 meV, and so the Huang–Rhys factor is 12. That makes the band 0.25 eV wide at half its height in the cold, and 0.35 eV at 300 K. The two states' parabolas cross 2.0 eV up, which is the classical barrier to capture without light. Any error in HSE06's gap passes into these energies.", "At a charge of +1 the hole was trapped only in the first supercell, so it may be shallow, and that charge's energy and levels aren't settled. Whether a charge more positive than 0 is stable isn't known, since that turns on an energy that this method can't give.", "These numbers aren't settled, and are only for information. With the Fermi level at the valence-band top, the formation energy came out at 1.93 eV at a charge of +1. A localised carrier's energy is from an orbital of the distorted cell without it, and moves with its band edge from r²SCAN to HSE06. Counted from the valence-band top, the runs put the level (+1/0) at 0.17 eV.", "With the Fermi level at the valence-band top, the formation energy is 8.19 eV at a charge of −2. By these runs that charge is never stable, and in a larger cell the defect may not keep it.", "At a charge of −1, where it isn't stable, the last carriers may be the band's own, which only so small a cell holds near the defect. An electron that might trap itself beside it wasn't sought. Only the nearest neighbours are listed, so longer bonds may be left out."]}, "run_times": {"this_property": ["Our DFT code, r²SCAN single point (2 atoms, 6×6×6 k-mesh): 3 s on 4 vCPUs (Intel Xeon).", "Our DFT code, HSE06 single point with band energies (2 atoms, 6×6×6 k-mesh, bands at 2 k-points): 7 s on 16 vCPUs (Intel Xeon).", "Our DFT code, r²SCAN single point with band energies (2 atoms, 432 k-points, bands at 4 k-points): 3 s on 4 vCPUs (Intel Xeon).", "Our DFT code, r²SCAN DFPT Γ-point phonons, permittivity and Born charges with their ground state (2 atoms, 6×6×6 k-mesh, 6×6×6 k-mesh for the density and further k-points of its own for the field's response): 7 s on 4 vCPUs (Intel Xeon).", "pydefect, finite-size charge corrections, 22 runs: 2 to 3 s each on 4 vCPUs (Intel Xeon), summing to 48 s.", "Its runs, timed or not, include those on the perfect crystal, and any on an element, but not those behind its hull of competing phases."]}}